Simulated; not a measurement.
{"molecule": "Rh(CO)(N2)", "what": "The cross section and rate for the ionisation of carbonyl(dinitrogen)rhodium by electrons, with its polarisability, in the gas", "formula": "CN2ORh", "ligands": {"CO": "carbonyl", "N2": "dinitrogen"}, "about": "Each species is calculated as one molecule in vacuum, in its lowest form found. Molecules are chosen to fill series, and some have never been made.", "series": ["The ions of M(CO)(N2), in the gas", "The ions of Rh(CO)L (L neutral), in the gas"], "method": {"structure": "The lowest form found of the neutral, a doublet, from starts that the learned potential OrbMol-v2 proposed. It was relaxed in ωB97X-D3(BJ), in PySCF.", "cross_section": "The binary-encounter-Bethe (BEB) model of Kim and Rudd (Phys. Rev. A 50, 3954), a formula with no fitted constant, on the binding and kinetic energies of Hartree–Fock orbitals from PySCF 2.15.1. Those are in def2-TZVP. The level with the largest share (100%) of the orbital that ωB97X-D3(BJ)'s ion lacks is moved to ωB97M-V's vertical ionisation energy, as is any that lies above that, and the others keep Hartree–Fock's energies, which are often too deep. The rates depend strongly on those levels, so they're rougher than the peak. It's the total over all the ions that a collision gives, but leaves out excitation followed by autoionisation. Orbitals of like energies are listed together. Atoms beyond Ne have that basis uncontracted, and SBKJC core potentials, after Huo and Kim (Chem. Phys. Lett. 319, 576). Ionisation from those cores is left out.", "on_G₀W₀'s_levels": "The same sum, on ωB97X-D3(BJ)'s orbitals in that basis, with their binding energies from PySCF's G₀W₀ (density-fitted, by analytic continuation), and with no level moved. Each estimates a band of the photoelectron spectrum, without spin–orbit coupling, though beyond about 20 eV a real band often breaks up into satellites. Levels that DFT puts deeper than 40 eV only keep DFT's energies, and are marked so. A level's make-up is Löwdin's, in the free atoms' orbitals. Each spin has levels of its own, which only roughly stand for the ion's multiplets.", "dipole_and_polarisability": "ωB97M-V without its VV10 term, in PySCF, with all electrons in x2c-TZVPPall and diffuse functions. The polarisability is the electronic part alone, from the dipole in small static fields."}, "checks_against_measurements": ["On 1 measured peak cross section of a transition metal's compound, BEB on Hartree–Fock's levels is off by 0.30 Å² (2.0%), but that is too few to judge. BEB on G₀W₀'s levels is off by 9.7%.", "The rates, and the cross sections away from the peak, aren't checked.", "On 23 measured first photoelectron bands of transition metals' compounds (mostly closed shells), G₀W₀ is off by a mean of 0.25 eV (2.6%) and at most 0.7 eV, which passes the limit of 5% that was set beforehand. Their deeper levels aren't checked.", "On 16 measured polarisabilities (of hydrides, halides, three metallocenes and OsO4), ωB97M-V is off by a mean of 0.31 Å³ (3.6%), which passes the limit of 6% that was set beforehand, as do its trends. It had no case like this one, so this counts as unchecked."], "vertical_ionisation_energy_eV": {"ωB97M-V": 7.67, "PBE0-D3(BJ)": 7.72, "r²SCAN-D4": 7.84, "B2GP-PLYP-D3(BJ)": 7.92, "CCSD(T)": 7.77}, "Hartree–Fock_orbitals_[binding_eV,kinetic_eV,electrons]": [[7.2, 43.4, 1, "moved to the ionisation energy"], [8.7, 52.1, 1], [10.0, 67.5, 2], [10.7, 74.2, 1], [11.1, 72.4, 3], [12.3, 76.6, 1], [17.2, 53.0, 6], [18.1, 44.5, 4], [19.1, 56.3, 2], [21.6, 70.0, 2], [23.3, 60.4, 2], [40.9, 77.9, 2], [41.3, 69.9, 2], [61.3, 65.0, 2], [63.6, 64.4, 2], [64.8, 64.7, 2], [99.5, 43.2, 1], [101.7, 43.0, 1], [309.5, 436.2, 2], [428.0, 602.1, 4], [561.8, 794.4, 2]], "BEB_cross_section_Å²": {"8 eV": 0.0319, "10 eV": 0.323, "12 eV": 0.926, "15 eV": 2.0, "20 eV": 3.74, "30 eV": 6.92, "50 eV": 9.8, "70 eV": 10.7, "100 eV": 10.8, "200 eV": 9.16, "500 eV": 5.69, "1000 eV": 3.53}, "its_peak": {"eV": 88, "Å²": 10.9}, "BEB_rate_coefficient_for_Maxwellian_electrons_m³_per_s": {"kT = 2 eV": {"value": 4.8e-16, "with_the_methods'_highest_and_lowest_ionisation_energies": [4.4e-16, 4.8e-16]}, "kT = 3 eV": {"value": 2.9e-15, "with_the_methods'_highest_and_lowest_ionisation_energies": [2.8e-15, 2.9e-15]}, "kT = 5 eV": {"value": 1.6e-14, "with_the_methods'_highest_and_lowest_ionisation_energies": [1.5e-14, 1.6e-14]}, "kT = 10 eV": {"value": 7.3e-14, "with_the_methods'_highest_and_lowest_ionisation_energies": [7.2e-14, 7.3e-14]}}, "on_G₀W₀'s_levels": {"G₀W₀_levels_[binding_eV,kinetic_eV,electrons,make-up]": [[7.4, 48.5, 1, "56% Rh 4d, 37% Rh 5s"], [8.1, 50.5, 1, "56% Rh 4d, 34% Rh 5s"], [8.9, 69.7, 3, "89% Rh 4d"], [9.2, 74.1, 1, "100% Rh 4d"], [9.5, 69.6, 2, "86% Rh 4d"], [9.9, 75.4, 1, "100% Rh 4d"], [15.0, 55.2, 2, "26% C 2s, 22% C 2p"], [15.8, 53.6, 4, "66% O 2p, 29% C 2p"], [16.8, 57.4, 2, "48% N 2p, 27% N 2s"], [17.3, 46.6, 4, "95% N 2p"], [18.8, 69.8, 2, "49% O 2p"], [20.4, 60.6, 2, "44% N 2s, 41% N 2p"], [34.8, 79.0, 2, "58% O 2s"], [35.6, 71.1, 2, "68% N 2s, 29% N 2p"], [55.7, 65.1, 4, "99% Rh 4p", "DFT's"], [56.6, 65.4, 2, "100% Rh 4p", "DFT's"], [89.3, 43.8, 2, "98% Rh 4s", "DFT's"], [282.8, 435.4, 2, "99% C 1s", "DFT's"], [396.1, 601.2, 4, "100% N 1s", "DFT's"], [525.1, 793.7, 2, "100% O 1s", "DFT's"]], "BEB_cross_section_Å²": {"8 eV": 0.0602, "10 eV": 0.684, "12 eV": 1.7, "15 eV": 3.02, "20 eV": 5.34, "30 eV": 8.98, "50 eV": 12.1, "70 eV": 12.9, "100 eV": 12.9, "200 eV": 10.8, "500 eV": 6.6, "1000 eV": 4.07}, "its_peak": {"eV": 82, "Å²": 13.0}, "BEB_rate_coefficient_for_Maxwellian_electrons_m³_per_s": {"kT = 2 eV": 8.3e-16, "kT = 3 eV": 4.7e-15, "kT = 5 eV": 2.3e-14, "kT = 10 eV": 9.8e-14}, "agreement": "Its first level, at 7.39 eV, is 3% below ωB97M-V's vertical ionisation energy without its spin–orbit shift. Its peak is 20% above that on Hartree–Fock's levels, and its rate at kT = 3 eV is 60% above theirs."}, "in_ωB97M-V": {"dipole_moment_D": 2.09, "mean_polarisability_Å³": 11.0}, "atoms_in_ωB97X-D3(BJ)_Å": "Rh 0.000 0.000 0.000; C -1.035 -1.504 -0.443; O -1.661 -2.415 -0.712; N 1.134 1.647 0.485; N 1.736 2.523 0.742", "run_times": ["ωB97X-D3(BJ) relaxations of a neutral species, with its vibrations, and its single points in four functionals and with spin–orbit coupling, and its ions at that structure, its Hartree–Fock orbitals and its dipole in small fields, in PySCF (5 atoms): 769 s on 4 vCPUs (AMD EPYC).", "ωB97X-D3(BJ) single points of a neutral and its cation, with the neutral's Hartree–Fock orbitals and G0W0 levels, in PySCF (5 atoms): 65 s on 4 vCPUs (Intel Xeon)."]}